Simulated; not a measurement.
{"formula": "La3MgN3", "space_group": "P4/mmm", "property": "relaxed structure and formation energy", "method": {"name": "r²SCAN", "program": "dft", "known_error": "On compounds other than oxides and halides in our tests, it missed measured formation enthalpies by 0.06 eV per atom and volumes by 1.6% on average. Its competing phases and elements may have used any of our builds. Put on one zero, their energies agreed within 0.13 meV per atom in nine of ten, but about one magnetic run in fifty ended in another state."}, "notes": ["A learned potential took the relaxation's first steps, and DFT finished it. No distortion of lower symmetry was looked for, except any that an order of spins or orbitals brings, so the crystal may be unstable against one.", "The hull is built from a list of measured and predicted phases of these elements, in the same method. Most of those were relaxed by a learned potential and then loosely by DFT, which in a few left the potential's cell as it was.", "The states at the Fermi level are averaged over about 0.1 eV.", "A label such as La1 counts that element's sites, in the structure's order.", "The formation energy is relative to double hcp La, hcp Mg and N₂ molecules.", "Our list of phases has no other structure of this formula, so none was compared."], "caution": "Some of these results are doubtful; see the notes after them.", "structure": {"cell": {"a": 3.747, "c": 9.614}, "sites": [["La", "1a", 0, 0, 0], ["La", "2h", 0.5, 0.5, 0.2679], ["Mg", "1b", 0, 0, 0.5], ["N", "1c", 0.5, 0.5, 0], ["N", "2g", 0, 0, 0.2699]], "relaxed_in": "r²SCAN", "before_relaxation": {"source": "a calculated one from the Alexandria database", "space_group": "P4/mmm", "cell": {"a": 3.746, "c": 9.66}, "sites": [["La", "1a", 0, 0, 0], ["La", "2h", 0.5, 0.5, 0.2676], ["Mg", "1b", 0, 0, 0.5], ["N", "1c", 0.5, 0.5, 0], ["N", "2g", 0, 0, 0.2678]]}}, "values": {"formation_energy_eV_per_atom": -1.253, "energy_above_hull_meV_per_atom": 61, "cohesive_energy_eV_per_atom": 5.23, "band_gap_eV": 0.0, "states_at_fermi_level_per_eV_per_atom": 0.41, "unenhanced_sommerfeld_coefficient_mJ_per_K2_per_mol_of_atoms": 0.96, "density_g_per_cm3": 5.94, "volume_Å3_per_atom": 19.28, "magnetic_order": "ferromagnetic", "kind_of_order_is_decided_in_this_method": false, "net_moment_μB_per_formula_unit": 0.25, "dimensions_of_bonding": 3, "is_polar": false, "nearest_neighbours_Å": {"Mg–N": 2.21, "La–N": 2.58}, "neighbours": {"La1": "6 N (2 at 2.59 and 4 at 2.65 Å) and 12 La (8 at 3.70 and 4 at 3.75 Å) [LaN₆ octahedron]", "La2": "5 N (1 at 2.58 and 4 at 2.65 Å), 4 Mg at 3.46 Å and 8 La (4 at 3.70 and 4 at 3.75 Å)", "Mg": "2 N at 2.21 Å (180° apart) and 8 La at 3.46 Å", "N1": "6 La (2 at 2.58 and 4 at 2.65 Å)", "N2": "1 Mg at 2.21 Å and 5 La (1 at 2.59 and 4 at 2.65 Å)"}, "shortest_distances_of_other_pairs_Å": {"Mg–Mg": 3.75}, "lowest_mixture_of_other_formulas": [{"formula": "LaN", "space_group": "I4mm", "share_of_atoms": 0.829, "formation_energy_eV_per_atom": -1.531, "structure_is_from": "our own calculations"}, {"formula": "La2Mg17", "space_group": "P6_3/mmc", "share_of_atoms": 0.136, "formation_energy_eV_per_atom": -0.093, "structure_is_from": "the Materials Project"}, {"formula": "Mg3N2", "space_group": "Ia-3", "share_of_atoms": 0.036, "formation_energy_eV_per_atom": -0.922, "structure_is_from": "the Materials Project"}], "energy_above_that_mixture_meV_per_atom": 61}, "notes_on_the_results": {"notes": ["Through its 6 N, La1 shares edges with 12 La, and corners with 4 La (La–N–La 180°). Through its 5 N, La2 shares edges with 8 La, and corners with 5 La (La–N–La 179 to 180°). That count leaves out Mg.", "The LaN in the mixture lies 12 meV per atom below a measured form, which is in space group Fm-3m (COD 1537959).", "The magnetic order is undecided, since no order with opposed spins was tried. DFT often gives a metal weak moments that the real one lacks, so this one's may not be real."]}, "run_times": {"relaxation_and_ground_state": ["The learned potential PET-MAD, first guess at the structure, which DFT may not use (7 atoms): 17 s on 4 vCPUs (AMD EPYC).", "r²SCAN single point, 5 runs (7 atoms): from 6 s (256 k-points, light settings) to 23 s (726 k-points, spin-polarised) on 4 vCPUs, summing to 63 s.", "r²SCAN relaxation, 2 runs (7 atoms, spin-polarised): 14 s (294 k-points, 7 steps) and 17 s (726 k-points, 5 steps) on 16 vCPUs (AMD EPYC).", "r²SCAN single point with band energies (7 atoms, 726 k-points, bands at 164 k-points, spin-polarised): 10 s on 16 vCPUs (AMD EPYC).", "Together these used 16 vCPU-minutes."]}}